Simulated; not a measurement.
{"formula": "V7Os", "space_group": "I4/mmm", "property": "Mössbauer parameters", "of": {"nucleus": "189Os"}, "method": {"name": "r²SCAN", "program": "dft", "known_error": "These runs use the DFT code's usual PAW data, as the ground state did."}, "notes": ["The parameters are for atoms at rest. Velocities are for the γ ray of 36.2 keV. The coupling is eQVzz, for the ground level's tabulated quadrupole moment Q of +860 mb (Stone, IAEA, INDC(NDS)-0833, 2021).", "The hyperfine field rests on the calculated magnetic order, leaves out its orbital and dipolar parts, which can be as large, and isn't given as a value. It has hardly been tested at this nucleus, and may be several times off.", "The isomer shift is against a source of ¹⁸⁹Ir, from the density at the nucleus by a straight line that is fitted to the measured shifts of 5 sites. So few sites, none of them in an alloy, make the known error itself unsure, and three of them are complex ions, which we calculated in salts of our own choice. We haven't compared this nucleus's calculated couplings with measured ones.", "Spin–orbit coupling is left out, which can move the gradients at and beside Os. In our tests it moved some heavy elements' by next to nothing, and Bi's in Bi₂Se₃ by over half.", "The gradients are those of the magnetic state, whose order, uneven filling of the orbitals or slight distortion can give a site a gradient or an asymmetry that the structure's symmetry forbids."], "caution": "Some of these results are doubtful; see the notes after them.", "values": {"sites": {"Os": {"isomer_shift_mm_per_s": -1.95, "quadrupole_coupling_mm_per_s": 1.02, "Vzz_1e21_V_per_m2": 1.43, "asymmetry": 0, "Vzz_axis": "along c", "contact_hyperfine_field_T": null}}}, "structure": {"cell": {"a": 4.219, "c": 11.898}, "sites": [["V", "2a", 0, 0, 0], ["V", "4e", 0, 0, 0.2462], ["V", "8g", 0, 0.5, 0.1251], ["Os", "2b", 0, 0, 0.5]], "relaxed_in": "r²SCAN", "starting_structure": "a calculated one from the Alexandria database"}, "ground_state": {"method": "r²SCAN", "program": "dft", "energy_above_hull_meV_per_atom": null, "magnetic_order": "antiferromagnetic", "kind_of_order_is_decided_in_this_method": false}, "notes_on_the_results": {"notes": ["At Os, a coarser mesh of k-points changes the quadrupole coupling by 0.08 mm/s.", "At Os the calculation gives a contact hyperfine field of size 7.2 T.", "By Löwdin's projections in the DFT code, Os's d orbitals hold 7.03 electrons, and dxy + dx²−y² − (dxz + dyz)/2 − dz² is +0.01, with z along the axis of Vzz. These counts move charge from anions to cations, so they compare only between sites with like neighbours, and to about 0.03 electron. A positive imbalance makes Vzz more positive, but uneven p orbitals, which aren't counted, often outweigh it.", "The remaining notes are on the crystal's structure and ground state.", "The magnetic order is undecided, since the lowest states are too close to rank with confidence. DFT often gives a metal weak moments that the real one lacks, so this one's may not be real.", "We don't give the energy above the hull, which is in doubt."]}, "run_times": {"this_property": ["r²SCAN single point with electric field gradients (16 atoms, 968 k-points, spin-polarised): 78 s on 16 vCPUs (Intel Xeon).", "r²SCAN single point with electric field gradients on a coarser k-mesh as a check (16 atoms, 432 k-points, spin-polarised): 70 s on 4 vCPUs (Intel Xeon).", "r²SCAN single point (16 atoms, 432 k-points, spin-polarised): 54 s on 16 vCPUs (Intel Xeon).", "Together these used 40 vCPU-minutes."]}}